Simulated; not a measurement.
{"formula": "CrTaMoO6", "space_group": "C2/c", "property": "band gap and magnetic moments under pressure", "method": {"name": "r²SCAN+U (U = 1 eV on Cr and 2.7 eV on Mo), from cells of slightly less and more volume with the shape and atoms relaxed, at 0 K", "program": "dft", "known_error": "In our tests of r²SCAN on nine mostly stiff crystals without moments, the gap's dE/d ln V was on average 1.0 eV from the measured one and its dE/dP 7 meV per GPa, though a soft crystal's error per GPa can be many times that, and those tests say nothing of a magnet's slopes."}, "notes": ["The slopes leave out spin–orbit coupling, which can change them.", "The remaining notes are on the crystal's structure and ground state.", "The gap in r²SCAN+U may be too narrow, but a U on Mo or W can also open a gap in a crystal that is really a metal.", "r²SCAN+U can choose the wrong magnetic order, or give one to a crystal that really has none.", "With a U, an order of the d orbitals can distort a crystal far more than it really does."], "caution": "Some of these results are doubtful; see the notes after them.", "structure": {"cell": {"a": 5.058, "b": 8.674, "c": 8.996, "beta": 90.98}, "sites": [["Cr", "4e", 0, 0.3325, 0.25], ["Ta", "4e", 0, 0.6632, 0.25], ["Mo", "4a", 0, 0, 0], ["O", "8f", 0.1604, 0.4977, 0.6311], ["O", "8f", 0.1624, 0.1654, 0.632], ["O", "8f", 0.1651, 0.1682, 0.1299]], "relaxed_in": "r²SCAN+U (U = 1 eV on Cr and 2.7 eV on Mo)", "starting_structure": "a calculated one from the Alexandria database"}, "values": {"gap_slope_with_pressure_meV_per_GPa": -1.3, "gap_slope_with_log_volume_eV": 0.29, "least_direct_gap_slope_with_log_volume_eV": 0.21, "log_moment_slope_with_log_volume": 0.22, "hydrostatic_bulk_modulus_GPa": 226}, "ground_state": {"method": "r²SCAN+U", "program": "dft", "energy_above_hull_meV_per_atom": 68, "band_gap_eV": 0.9, "band_gap_with_spin_orbit_eV": 0.9, "magnetic_order": "ferromagnetic"}, "notes_on_the_results": {"notes": ["With 2% less and more volume (steps of 0.02 in ln V), and the shape and atoms relaxed, in the same magnetic order, the pressure changes by +4.70 and −4.32 GPa, which is a bulk modulus of 226 GPa. Each 1% of volume changes a by 0.27%, b by 0.25% and c by 0.48%, and the angles too.", "The r²SCAN+U gap changes by −10 meV when squeezed and by +2 meV when stretched, so dE/d ln V is 0.29 eV and dE/dP is −1.3 meV per GPa. The two sides differ, so that slope is rough.", "The least direct gap changes by −6 meV when squeezed and by +2 meV when stretched, so its dE/d ln V is 0.21 eV and its dE/dP is −0.9 meV per GPa. The two sides differ, so that slope is rough.", "The integral of the spin density's size, which is 0.58 μB per atom, changes by −0.41% when squeezed and by +0.48% when stretched, so d ln m/d ln V is 0.22. The net moment doesn't change.", "A slope of under 1 eV in the volume is within the method's error, so even its sign is unsure.", "The remaining notes are on the crystal's structure and ground state.", "The crystal's relaxation began in space group P-31c with 18 atoms in the primitive cell, and didn't keep that symmetry.", "The gap depends on the magnetic order: on the k-points of the final runs in r²SCAN+U, an order with opposed spins at +2.0 meV per Cr or Mo atom has a gap about 0.4 eV wider than the given order's."]}, "run_times": {"this_property": ["r²SCAN+U relaxation in a fixed cell, 7 runs (36 atoms, 90 k-points, spin-polarised): from 49 s (1 step) to 2.4 min (6 steps) on 16 vCPUs (AMD EPYC), summing to 13 min.", "r²SCAN+U single point, 3 runs (18 atoms, 180 k-points, spin-polarised): 14 to 17 s each on 16 vCPUs (AMD EPYC), summing to 47 s.", "r²SCAN+U single point with band energies, 3 runs (18 atoms, 180 k-points, bands at 55 k-points, spin-polarised): 20 to 22 s each on 16 vCPUs (AMD EPYC), summing to 63 s.", "Together these used 3.9 vCPU-hours."]}}